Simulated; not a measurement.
{"formula": "RhPt2Cu8", "space_group": "C2/m", "property": "electric field gradients and quadrupole couplings", "method": {"name": "r²SCAN", "program": "dft", "known_error": "These runs use's own PAW data, which differ from the ground state's."}, "notes": ["The gradients are for atoms at rest. Vzz is the tensor's principal value of largest size. A coupling is the size of eQVzz/h, for the isotope's tabulated quadrupole moment Q (Stone, IAEA, INDC(NDS)-0833, 2021). A site's number counts its element's sites in the structure's order.", "Spin–orbit coupling is left out, which can move the gradients at and beside Pt. In our tests it moved some heavy elements' by next to nothing, and Bi's in Bi₂Se₃ by over half.", "We haven't compared a gradient at Pt with measurement, so the known error doesn't cover it."], "values": {"sites": {"Rh": {"Vzz_1e21_V_per_m2": -1.14, "asymmetry": 0.4}, "Pt": {"Vzz_1e21_V_per_m2": 6.7, "asymmetry": 0.06, "Vzz_axis": "at 43° to its shortest bond (to Cu)"}, "Cu1": {"Vzz_1e21_V_per_m2": -1.59, "asymmetry": 0.69, "isotope": "63Cu", "quadrupole_coupling_size_MHz": 8.44, "highest_NQR_line_MHz": 4.54}, "Cu2": {"Vzz_1e21_V_per_m2": -1.01, "asymmetry": 0.21, "isotope": "63Cu", "quadrupole_coupling_size_MHz": 5.37, "highest_NQR_line_MHz": 2.71}, "Cu3": {"Vzz_1e21_V_per_m2": 2.78, "asymmetry": 0.12, "isotope": "63Cu", "quadrupole_coupling_size_MHz": 14.8, "highest_NQR_line_MHz": 7.42}, "Cu4": {"Vzz_1e21_V_per_m2": 1.23, "asymmetry": 0.75, "isotope": "63Cu", "quadrupole_coupling_size_MHz": 6.54, "highest_NQR_line_MHz": 3.56}}}, "structure": {"cell": {"a": 13.162, "b": 3.749, "c": 5.761, "beta": 104.88}, "sites": [["Rh", "2a", 0, 0, 0], ["Pt", "4i", 0.2753, 0, 0.355], ["Cu", "4i", 0.0879, 0, 0.4572], ["Cu", "4i", 0.1792, 0, 0.9088], ["Cu", "4i", 0.3641, 0, 0.8245], ["Cu", "4i", 0.4586, 0, 0.2747]], "relaxed_in": "r²SCAN", "starting_structure": "a calculated one from the Alexandria database"}, "ground_state": {"method": "r²SCAN", "program": "dft", "energy_above_hull_meV_per_atom": 52, "magnetic_order": "none"}, "notes_on_the_results": {"notes": ["By Löwdin's projections in the DFT code, Pt's d orbitals hold 9.24 electrons, and dxy + dx²−y² − (dxz + dyz)/2 − dz² is −0.01, with z along the axis of Vzz. These counts move charge from anions to cations, so they compare only between sites with like neighbours, and to about 0.03 electron. A positive imbalance makes Vzz more positive, but uneven p orbitals, which aren't counted, often outweigh it.", "The gradient at Pt is what is left of large parts that cancel.", "At Rh, Cu1, Cu2, Cu3 and Cu4, a coarser mesh of k-points may change the gradient by up to a quarter, or by 0.04 × 10²¹ V/m² where it is small."]}, "run_times": {"this_property": ["r²SCAN single point with electric field gradients (11 atoms, 1,440 k-points): 51 s on 16 vCPUs (Intel Xeon).", "r²SCAN single point with electric field gradients on a coarser k-mesh as a check (11 atoms, 720 k-points): 37 s on 4 vCPUs (Intel Xeon).", "r²SCAN single point (11 atoms, 720 k-points): 55 s on 16 vCPUs (Intel Xeon).", "Together these used 31 vCPU-minutes."]}}